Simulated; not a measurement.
{"formula": "BaSrMg2F8", "space_group": "I-4", "property": "electronic permittivity and Born charges", "method": {"name": "HSE06 perturbation theory, with the ions held, on the structure from r²SCAN", "program": "dft", "known_error": "In our tests of HSE06 on 19 crystals without moments, the electronic permittivity was typically 2% from the measured one, and at worst 35% too low."}, "notes": ["The indices and the reflectance, at normal incidence, hold well below the gap and above the vibrations, and the polarisability is by Clausius and Mossotti's relation. A single permittivity is a mean over directions, and the single index and the reflectance follow from the mean electronic permittivity. The principal indices are listed lowest first, and the birefringence is their spread.", "Tensors have x along a and y in the plane of a and b, and a Born tensor is that of the atom at its site's listed position, with a row for each direction of the field. An element's sites are numbered in the structure's order.", "The structure's stability wasn't tested in HSE06.", "The remaining notes are on the crystal's structure and ground state.", "The gap of a halide in r²SCAN is typically 25 to 35% too narrow, by our tests."], "values": {"electronic_permittivity": 2.02, "refractive_index": 1.42, "principal_refractive_indices": [1.42, 1.42, 1.428], "birefringence": 0.007, "reflectance_below_the_gap": 0.03, "electronic_polarisability_Å3_per_formula_unit": 11.1, "electronic_permittivity_tensor": [[2.02, 0, 0], [0, 2.02, 0], [0, 0, 2.04]], "born_charges_e": [{"site": "Ba", "mean": 2.53, "tensor": [[2.48, 0, 0], [0, 2.48, 0], [0, 0, 2.63]]}, {"site": "Sr", "mean": 2.39, "tensor": [[2.33, 0, 0], [0, 2.33, 0], [0, 0, 2.51]]}, {"site": "Mg1", "mean": 1.99, "tensor": [[2.04, 0.01, 0], [-0.01, 2.04, 0], [0, 0, 1.89]]}, {"site": "Mg2", "mean": 1.99, "tensor": [[2.03, -0.02, 0], [0.02, 2.03, 0], [0, 0, 1.93]]}, {"site": "F1", "mean": -1.11, "tensor": [[-1.13, -0.16, -0.12], [-0.16, -1.12, 0.12], [-0.11, 0.11, -1.09]]}, {"site": "F2", "mean": -1.11, "tensor": [[-1.08, -0.11, 0.12], [-0.12, -1.11, -0.17], [0.1, -0.17, -1.15]]}]}, "structure": {"cell": {"a": 5.538, "c": 11.938}, "sites": [["Ba", "2a", 0, 0, 0], ["Sr", "2c", 0, 0.5, 0.25], ["Mg", "2b", 0, 0, 0.5], ["Mg", "2d", 0, 0.5, 0.75], ["F", "8g", 0.1442, 0.2478, 0.4137], ["F", "8g", 0.1668, 0.744, 0.8289]], "relaxed_in": "r²SCAN", "starting_structure": "a calculated one from the Alexandria database"}, "ground_state": {"method": "r²SCAN", "program": "dft", "energy_above_hull_meV_per_atom": 88, "magnetic_order": "none"}, "run_times": {"this_property": ["HSE06 single point (12 atoms, 16 k-points): 20 s on 16 vCPUs (Intel Xeon).", "HSE06 DFPT permittivity and Born charges with their ground state (12 atoms, 16 k-points, further k-points of its own for the field's response): 47 s on 16 vCPUs (Intel Xeon).", "Together these used 18 vCPU-minutes."]}}